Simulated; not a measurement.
{"formula": "Pb2LuAl3O8", "space_group": "Pn-3m", "property": "lattice thermal conductivity", "of": {"temperature_K": 300}, "method": {"name": "harmonic phonons by finite displacements in r²SCAN", "program": "Our DFT code for the forces and phonopy 4.13 for the interpolation, with our own scripts for the force constants and sums", "known_error": "In our tests of r²SCAN, 11 of 136 crystals with a measured structure had an imaginary mode, and in 7 crystals whose lowest mode was at 20i to 73i cm⁻¹, VASP's lay within 9 cm⁻¹ of it."}, "notes": ["The vibrations are calculated without spin–orbit coupling, which can shift them with such heavy atoms.", "The remaining notes are on the crystal's structure and ground state.", "The gap in r²SCAN is typically 20 to 30% too narrow, by our tests.", "With spin–orbit coupling a gap in r²SCAN is usually too narrow, so it needn't be nearer the real one than the gap without."], "caution": "Some of these results are doubtful; see the notes after them.", "structure": {"origin_choice": 2, "cell": {"a": 9.404}, "sites": [["Pb", "8e", 0.3845, 0.3845, 0.3845], ["Lu", "4b", 0, 0, 0], ["Al", "12f", 0.5, 0.25, 0.75], ["O", "8e", 0.1363, 0.1363, 0.1363], ["O", "24k", 0.0901, 0.0901, 0.7654]], "relaxed_in": "r²SCAN", "starting_structure": "a measured one from the Crystallography Open Database"}, "values": {"conductivity_W_per_m_K": null}, "ground_state": {"method": "r²SCAN", "program": "our DFT code", "energy_above_hull_meV_per_atom": 54, "magnetic_order": "none"}, "notes_on_the_results": {"notes": ["No conductivity was calculated, since the Boltzmann equation needs every phonon to be real.", "There are imaginary modes at 4 of the 4 wavevectors that were calculated. The lowest calculated mode is 97i cm⁻¹ at Γ. It has 97% of its kinetic energy on O. O moves furthest. So the crystal would distort at 0 K, unless zero-point motion prevents it. Heat can make such a structure stable, which harmonic phonons can't show.", "The remaining notes are on the crystal's structure and ground state.", "The ground state's band edges weren't searched for again with spin–orbit coupling, so its gap with that may be too wide."]}, "run_times": {"this_property": ["Our DFT code, r²SCAN single point (56 atoms, 16 k-points): 30 s on 4 vCPUs (AMD EPYC).", "Our DFT code, r²SCAN single point, 43 runs: from 21 s (56 atoms, 16 k-points) to 81 s (112 atoms, 2×2×2 k-mesh) on 16 vCPUs (AMD EPYC), summing to 32 min.", "Our DFT code, r²SCAN DFPT permittivity and Born charges with their ground state (56 atoms, 3×3×3 k-mesh, further k-points of its own for the field's response): 35 s on 16 vCPUs (AMD EPYC).", "phonopy, phonon spectrum and thermal properties from given force constants (56 atoms): 8 s on 4 vCPUs (AMD EPYC).", "phonopy, phonon density of states from given force constants (56 atoms): 4 s on 4 vCPUs (AMD EPYC).", "Together these used 8.7 vCPU-hours."]}}